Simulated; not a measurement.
{"formula": "ThOSe", "space_group": "P4/nmm", "property": "relaxed structure and ground state", "method": {"name": "revPBE", "program": "dft", "in_general": "The crystal is relaxed with density functional theory in a plane-wave PAW code, using revPBE, a GGA functional, with spin. DFT starts from a learned potential's guess (PET-MAD or PET-OMat) where that lies near the starting structure, and from the starting structure too where the guess goes far. A few collinear magnetic orders are tried wherever a moment survives, and the relaxation keeps the starting symmetry unless such an order lowers it. All this is at 0 K, for perfectly ordered crystals, without zero-point energy, spin–orbit coupling, a Hubbard U or long-range dispersion forces."}, "notes": ["Thorium has no stable isotope, so this crystal is radioactive."], "values": {"volume_Å3_per_atom": 19.6, "density_g_per_cm3": 9.23, "formation_energy_eV_per_atom": -2.775, "band_gap_eV": 0.87, "least_direct_gap_eV": 0.87, "magnetic_order": "none"}, "structure": {"origin_choice": 2, "cell": {"a": 4.054, "c": 7.156}, "sites": [["Th", "2c", 0.25, 0.25, 0.187], ["O", "2a", 0.75, 0.25, 0], ["Se", "2c", 0.25, 0.25, 0.6367]], "relaxed_in": "revPBE", "starting_structure": "a measured one from the Crystallography Open Database", "before_relaxation": {"space_group": "P4/nmm", "origin_choice": 2, "cell": {"a": 4.018, "c": 7.02}, "sites": [["Th", "2c", 0.25, 0.25, 0.1896], ["O", "2a", 0.75, 0.25, 0], ["Se", "2c", 0.25, 0.25, 0.6367]]}}, "measured": ["Measured at 100 K: a = 4.018 Å and c = 7.020 Å (Koscielski et al., Inorganic Chemistry, 2012; COD 4329800). The relaxed volume is 3.8% larger. In the measured cell, the relaxed fractional coordinates put every atom within 0.02 Å of its measured place."], "notes_on_the_results": {"notes": ["Relaxed ThOSe: space group P4/nmm, 6 atoms in the primitive cell, 19.60 Å³ per atom, 9.23 g/cm³", "Neighbours: Th has 4 O at 2.43 Å and 5 Se (4 at 3.13 and 1 at 3.22 Å) [1 more Se at 3.94 Å]. O has 4 Th at 2.43 Å. Se has 5 Th (4 at 3.13 and 1 at 3.22 Å). The shortest Th–Th distance is 3.92 Å.", "Formation energy: −2.775 eV per atom, from fcc Th (space group Fm-3m), O₂ molecules and trigonal Se (space group P3_121).", "Magnetism: no moments survive from a start with parallel spins.", "Band gap (revPBE): 0.87 eV, direct, at Γ."]}, "run_times": {"this_calculation": ["revPBE single point, 3 runs (6 atoms): from 5 s (72 k-points, spin-polarised) to 8 s (512 k-points) on 4 vCPUs (Intel Xeon), summing to 20 s.", "revPBE relaxation (6 atoms, 150 k-points, 6 steps): 9 s on 4 vCPUs (Intel Xeon).", "revPBE single point with band energies, 2 runs (6 atoms, 192 k-points): 5 s (bands at 3 k-points) and 7 s (bands at 123 k-points) on 4 vCPUs (Intel Xeon).", "Together these used 2.7 vCPU-minutes."]}}